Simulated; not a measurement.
{"formula": "SrZnO2", "space_group": "I-42d", "property": "electric field gradients and quadrupole couplings", "method": {"name": "r²SCAN", "program": "dft", "known_error": "In our tests on 74 crystals, 83 quadrupole couplings of various elements lay typically 10% from the measured ones, and within 25% four times in five, though small ones can be far off."}, "notes": ["The gradients are for atoms at rest. Vzz is the tensor's principal value of largest size. A coupling is the size of eQVzz/h, for the isotope's tabulated quadrupole moment Q (Stone, IAEA, INDC(NDS)-0833, 2021).", "The remaining notes are on the crystal's structure and ground state.", "The gap in r²SCAN is typically 20 to 30% too narrow, by our tests."], "structure": {"cell": {"a": 5.712, "c": 6.971}, "sites": [["Sr", "4a", 0, 0, 0], ["Zn", "4b", 0, 0, 0.5], ["O", "8d", 0.3141, 0.25, 0.125]], "relaxed_in": "r²SCAN", "starting_structure": "a calculated one from the Alexandria database"}, "values": {"sites": {"Sr": {"Vzz_1e21_V_per_m2": 10.3, "asymmetry": 0.0, "isotope": "87Sr", "quadrupole_coupling_size_MHz": 76.1, "highest_NQR_line_MHz": 12.7}, "Zn": {"Vzz_1e21_V_per_m2": 6.65, "asymmetry": 0.0, "Vzz_axis": "along c", "isotope": "67Zn", "quadrupole_coupling_size_MHz": 19.6, "highest_NQR_line_MHz": 5.88}, "O": {"Vzz_1e21_V_per_m2": 3.52, "asymmetry": 0.44, "isotope": "17O", "quadrupole_coupling_size_MHz": 2.18, "highest_NQR_line_MHz": 0.631}}}, "ground_state": {"method": "r²SCAN", "program": "dft", "energy_above_hull_meV_per_atom": 97, "magnetic_order": "none"}, "notes_on_the_results": {"notes": ["The remaining notes are on the crystal's structure and ground state.", "The crystal lies 97 meV per atom above another structure of this formula, a measured one (COD 1540012) in space group Pnma."]}, "run_times": {"this_property": ["r²SCAN single point with electric field gradients (8 atoms, 7×7×7 k-mesh): 9 s on 4 vCPUs (AMD EPYC)."]}}